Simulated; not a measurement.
{"formula": "Ca2Rh2Ge", "space_group": "C2/c", "property": "orbital make-up of the electronic states", "method": {"name": "r²SCAN, with Löwdin's projections of the states", "program": "our DFT code", "known_error": "In our tests on 61 crystals, our DFT code and VASP agreed within 0.05 eV on a centre and 1 point on a share nine times in ten, but another choice of orbitals often changes a share by 10 to 60% of itself, and typically moves a centre by 0.1 eV, or by 0.3 for an early metal's d and 0.7 for a metal's p."}, "notes": ["Our DFT code projects the states on free atoms' orbitals, made orthogonal by Löwdin's method, and our own script averages over energy, so counts and shares are approximate.", "A shell's centre is the mean energy of the middle 80% of its filled states, over all its element's atoms, and its marks are the means around their 10% and 90% points. Its count includes its share of the bonds, so a formally empty shell has one too.", "Energies are from the Fermi level, and states are counted down to −12 eV, or −17 for Ge 4s and Ge 4p. A shell may have gaps between its marks, so its centre is a mean and needn't be a level. Weight in a distant band can pull a mark far out, and the centre too.", "Densities of states are of both spins, and are converged to about 5%, except beside narrow peaks and in dips. Those at the Fermi level are averaged over about 0.1 eV, so beside a steep edge they take in its tail.", "The rest of the states lies in shells that aren't named, such as most elements' outer s, or in no orbital, as between the atoms. Most metals' empty p shells aren't projected on, so their neighbours' counts and shares take in part of that weight.", "The empty d shell of Ca is projected on for the shares, and not for the counts.", "The d shell of Ca is wide enough to take in part of the neighbours' states, so its weight at the Fermi level can be too high."], "values": {"filled_shells": {"Rh 4d": {"electrons_per_atom": 8.7, "centre_eV": -2.21, "lower_mark_eV": -3.8, "upper_mark_eV": -1.0}, "Ge 4s": {"electrons_per_atom": 1.6, "centre_eV": -8.92, "lower_mark_eV": -9.6, "upper_mark_eV": -3.6}, "Ge 4p": {"electrons_per_atom": 3.1, "centre_eV": -3.31, "lower_mark_eV": -4.6, "upper_mark_eV": -0.7}}, "states_at_the_fermi_level_per_eV_per_atom": 0.42, "mean_states_per_eV_per_atom_in_ranges_from_the_fermi_level": {"−1.5 to 0 eV": 0.68, "−0.3 to 0 eV": 0.37, "0 to 0.3 eV": 0.55, "0 to 1.5 eV": 0.46}, "shares_at_the_fermi_level_percent": {"Rh 4d": 41, "Ge 4p": 25, "Ca 3d": 17, "Ge 4s": 2, "the rest": 15}, "states_at_the_fermi_level_per_eV_per_atom_of_its_element": {"Ca 3d": 0.17, "Rh 4d": 0.43, "Ge 4s": 0.043, "Ge 4p": 0.52}}, "structure": {"cell": {"a": 9.867, "b": 5.689, "c": 7.483, "beta": 102.51}, "sites": [["Ca", "8f", 0.146, 0.1355, 0.1431], ["Rh", "8f", 0.132, 0.3594, 0.509], ["Ge", "4e", 0, 0.5934, 0.25]], "relaxed_in": "r²SCAN", "starting_structure": "a calculated one from the Open Quantum Materials Database"}, "ground_state": {"method": "r²SCAN", "program": "our DFT code", "energy_above_hull_meV_per_atom": 0, "magnetic_order": "none"}, "notes_on_the_results": {"notes": ["Within 1.5 eV of the Fermi level the density of states, per eV and atom and averaged over about 0.1 eV, is highest (1.16) at the lower end of that range. Within 1.5 eV of the Fermi level it is lowest (0.19) at +0.50 eV."]}, "run_times": {"this_property": ["Our DFT code, r²SCAN single point with density of states, 2 runs (10 atoms, 320 k-points, 1,764-point k-mesh for the density of states): 40 to 56 s each on 16 vCPUs (AMD EPYC).", "Of these, the runs added for the analysis of the shells (methods run: r²SCAN) used 11 vCPU-minutes.", "Of these, the runs added for the analysis of the Fermi level (methods run: r²SCAN) used 15 vCPU-minutes.", "A calculation may also rest on runs that weren't added for it."]}}